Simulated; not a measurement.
{"formula": "ZnAl2Se4", "space_group": "I-4", "property": "point defect", "of": {"defect": "Al vacancy", "site": ["Al", "2b", 0, 0, 0.5]}, "method": {"name": "r²SCAN supercell at one k-point, searched from several starting structures in PBEsol, corrected for its size, and set against HSE06's band edges", "program": "VASP 6.6.1, with our DFT code for the band edges and the permittivity, and pydefect 0.10.1 for the correction", "known_error": "This sort of defect wasn't checked systematically, but donors' levels deeper than 0.1 eV were 0.4 eV from measured ones on average, and anion vacancies' 0.6 eV, and localised holes were up to 0.8 eV too deep; formation energies were 0.5 eV off for Schottky and Frenkel pairs, nearly all in halides, and a like calculation of neutral oxygen vacancies was 0.8 eV off."}, "notes": ["At a charge of −1 or above, the vacancy's holes can bond the anions around it in many ways. So further starting structures brought those anions together, or moved one towards the empty site. The most promising new structures, if any, were also relaxed in r²SCAN, and count where it finds them clearly lower. A still lower one isn't ruled out.", "The remaining notes are on the crystal's structure and ground state.", "The gap in r²SCAN is typically 20 to 30% too narrow, by our tests."], "caution": "Some of these results are doubtful; see the notes after them.", "values": {"host_band_gap_eV": 3.3, "stable_charges": null, "transition_levels": [{"charges": "-1/-2", "above_valence_band_eV": null, "below_conduction_band_eV": null}, {"charges": "-2/-3", "above_valence_band_eV": 2.31, "below_conduction_band_eV": 0.99, "kind": "hole localised at the defect"}], "formation_energy_with_fermi_level_at_valence_band_top_eV": {"+1": 1.82, "-1": null, "-2": 5.4, "-3": 7.71}, "formation_energy_with_fermi_level_in_mid_gap_eV": 2.1, "growth_for_these_energies": {"favours_the_defect": "most", "chemical_potentials_from_elements_at_0_K_eV": {"Al": -2.62}, "in_equilibrium_with": ["elemental Se", "solid ZnSe from the Materials Project"]}, "opposite_growth": {"chemical_potentials_from_elements_at_0_K_eV": {"Al": 0.0}, "in_equilibrium_with": ["elemental Al"], "adds_to_formation_energy_eV": 2.62}, "unpaired_electrons": {"-2": 1, "-3": 0}, "capture_of_a_carrier": {"charge_before": -2, "captures": "electron", "zero_phonon_line_eV": 0.99, "relaxation_energy_eV": 0.35, "mean_phonon_energy_meV": 31, "huang_rhys_factor": 11.2, "classical_barrier_to_nonradiative_capture_eV": 0.29, "emission_peak_if_radiative_eV": 0.64, "emission_width_at_300_K_eV": 0.34}}, "structure": {"cell": {"a": 5.571, "c": 10.909}, "sites": [["Zn", "2a", 0, 0, 0], ["Al", "2b", 0, 0, 0.5], ["Al", "2c", 0, 0.5, 0.25], ["Se", "8g", 0.2385, 0.2511, 0.6313]], "relaxed_in": "r²SCAN", "starting_structure": "a measured one from the Crystallography Open Database"}, "ground_state": {"method": "r²SCAN", "program": "our DFT code", "energy_above_hull_meV_per_atom": 0, "magnetic_order": "none"}, "notes_on_the_results": {"notes": ["Charges from +3 to −3 were calculated, in a supercell of 56 atoms whose images lie 11.1 Å apart. There, at one mean-value k-point, away from Γ, VASP relaxed 41 defect structures with PBEsol, and then, with r²SCAN, the best at each charge that the defect held. A relaxation stops, often at its first step in the second functional, once it is predicted to gain under 4 meV more in the first or 8 meV in the second, and that gain is counted. One that runs out of steps may have up to 50 meV left. The size correction (after Kumagai and Oba) uses a static permittivity of 8.3 to 8.4 by axis. Of two sites it is on the one that is lowest at a charge of −3, by 0.12 eV in PBEsol. Its other charges were started only there, and on another site its levels may differ.", "Aligned by the mean electrostatic potential, HSE06's valence-band top lies 0.33 eV below r²SCAN's, and its conduction-band bottom 0.10 eV above r²SCAN's, whose gap is 2.87 eV with the supercell's settings. Unless it is said below, a deep level stays put while those edges move, so its depth changes by that edge's shift.", "At the level (−2/−3) the hole is localised on a pair of Se that were 3.92 Å apart. Its energy is taken from the orbital that it empties, in the distorted cell with that orbital filled, since r²SCAN would spread it out, and moves with the valence-band top from r²SCAN to HSE06.", "At a charge of −3, its 4 nearest Se (at first 2.40 Å away) move about 0.05 Å inwards. At a charge of +1, one Se atom nearby moves 2.9 Å, into the empty site, and then has 3 Se at 2.55 to 2.60 Å. At a charge of −2 the defect has the localised hole. It is shared by two Se, which close from 3.92 to 3.50 Å and hold 44% and 36% of its orbital.", "At a charge of −2 the defect can capture an electron from the conduction-band bottom, which frees 0.99 eV. The atoms then move, by 4.2 amu^½ Å in mass-weighted distance, and give 0.35 eV to phonons, so the emission peaks at 0.64 eV. Of that relaxation, 0.08 eV is the correction for the cell's size, mostly for the ions' polarisation beyond it. The motion and its forces are only those within the cell. By the forces that set off that motion, the phonons' mean energy is 31 meV, and so the Huang–Rhys factor is 11. That makes the band 0.25 eV wide at half its height in the cold, and 0.34 eV at 300 K. The two states' parabolas cross 0.29 eV up, which is the classical barrier to capture without light. Any error in HSE06's gap passes into these energies. Stiff modes rule the phonons' mean energy, so the Huang–Rhys factor is a lower bound. In our tests in GaN, this method's emission peaks were 0.15 to 0.9 eV too low.", "These further numbers aren't settled. States at a charge of +3, +2, 0 and −1 aren't counted, since this method can't put a further, loosely held hole on the same footing as the trapped first one. If they are counted, then by r²SCAN's own states, at +3, +2, +1, 0, −1, −2 and −3, without the trapped one, (+3/+2) lies 0.22 eV above the valence-band top, (+2/+1) lies 0.78 eV above the valence-band top, the metastable (0/−1) lies 0.84 eV above the valence-band top, (+1/−1) lies 1.02 eV above the valence-band top and (−1/−2) lies 1.61 eV below the conduction-band bottom.", "With the Fermi level at the conduction-band bottom, Zn on Al's site and a distant vacancy of Zn together cost 1.7 eV less, so there this vacancy may turn into such a pair. By this method a hole also traps itself in the perfect crystal, by 0.16 eV, so no more than the rest of its depth binds it to the defect. Whether a charge more positive than −1 is stable isn't known, since that turns on an energy that this method can't give.", "These numbers aren't settled, and are only for information. The charges that came out stable are +1, −2 and −3. With the Fermi level at the valence-band top, the formation energy came out at 5.15 eV or less at a charge of −1. A bound isn't a run's energy, but that of the next charge with a weakly bound carrier added. Counted from the valence-band top, the runs put the level (+1/−2) at 1.19 eV.", "With the Fermi level less than 0.73 eV below the conduction-band bottom its energy is below zero, so it would form until it had pushed the Fermi level back.", "The size correction reaches 2.3 eV, so the energy at a charge of −3 is less sure. At a charge of +1 it has in effect become Se on Al's site beside a vacancy of Se. No barrier to that change was calculated, so a plain vacancy may persist, with other levels. Only the nearest neighbours are listed, so longer bonds may be left out. HSE06 often makes so wide a gap too narrow, by a few tenths of an eV or, in the widest, by over 2 eV, so levels may lie further from one edge or both than is given, and one just inside the true gap may be missed. The edges' error also passes into the formation energies of charged states, and of those with a shallow or localised carrier.", "The remaining notes are on the crystal's structure and ground state.", "Only estimates put some other structures of this formula higher, so one may still be lower. They rest partly on a stored DFT result in our DFT code's r²SCAN+rVV10, shifted by a fit to the scale of our DFT code's r²SCAN, and partly on a structure that a learned potential relaxed, and DFT didn't."]}, "run_times": {"this_property": ["Our DFT code, r²SCAN single point (7 atoms, 4×4×4 k-mesh): 7 s on 4 vCPUs (Intel Xeon 6975P-C).", "Our DFT code, HSE06 single point with band energies (7 atoms, 4×4×4 k-mesh, bands at 2 k-points): 39 s on 16 vCPUs (Intel Xeon).", "Our DFT code, r²SCAN single point with band energies (7 atoms, 128 k-points, bands at 4 k-points): 8 s on 4 vCPUs (Intel Xeon 6975P-C).", "Our DFT code, r²SCAN DFPT Γ-point phonons, permittivity and Born charges with their ground state (7 atoms, 5×5×5 k-mesh, further k-points of its own for the field's response): 28 s on 16 vCPUs (AMD EPYC).", "pydefect, finite-size charge corrections, 51 runs: 1 to 4 s each on 4 vCPUs, summing to 1.9 min.", "Its runs, timed or not, include those on the perfect crystal, and any on an element, but not those behind its hull of competing phases."]}}